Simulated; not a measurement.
{"formula": "Au2Zn", "space_group": "Cmcm", "property": "relaxed structure and formation energy", "method": {"name": "r²SCAN", "program": "dft", "known_error": "On alloys and other crystals with few anions or none in our tests, it missed measured formation enthalpies by 0.05 eV per atom and volumes by 1.5% on average. Its competing phases and elements may have used any of our builds. Put on one zero, their energies agreed within 0.13 meV per atom in nine of ten, but about one magnetic run in fifty ended in another state."}, "notes": ["A learned potential took the relaxation's first steps, and DFT finished it. No distortion of lower symmetry was looked for, except any that an order of spins or orbitals brings, so the crystal may be unstable against one.", "The values with spin–orbit coupling rest on a further run, with no atom moved. All the others leave it out.", "The hull is built from a list of measured and predicted phases of these elements, in the same method. Most of those were relaxed by a learned potential and then loosely by DFT, which in a few left the potential's cell as it was.", "In our tests the cohesive energies of 22 transition metals missed by 0.4 eV per atom on average, and a compound carries its elements' errors in proportion.", "The states at the Fermi level are averaged over about 0.1 eV.", "A label such as Au1 counts that element's sites, in the structure's order.", "The formation energy is relative to fcc Au and hcp Zn."], "values": {"formation_energy_eV_per_atom": -0.167, "energy_above_hull_meV_per_atom": 11, "cohesive_energy_eV_per_atom": 2.94, "band_gap_eV": 0.0, "states_at_fermi_level_per_eV_per_atom": 0.23, "unenhanced_sommerfeld_coefficient_mJ_per_K2_per_mol_of_atoms": 0.54, "density_g_per_cm3": 15.57, "volume_Å3_per_atom": 16.33, "magnetic_order": "none", "formation_energy_with_spin_orbit_eV_per_atom": -0.176, "band_gap_with_spin_orbit_eV": 0.0, "states_at_fermi_level_with_spin_orbit_per_eV_per_atom": 0.23, "dimensions_of_bonding": 3, "is_polar": false, "nearest_neighbours_Å": {"Au–Zn": 2.68}, "neighbours": {"Au1": "6 Zn (2 at 2.76 and 4 at 2.81 Å) and 6 Au (2 at 2.81, 2 at 2.94 and 2 at 2.97 Å) [cuboctahedron]", "Au2": "4 Zn (2 at 2.68 and 2 at 3.02 Å) and 8 Au (4 at 2.82, 2 at 2.94 and 2 at 2.97 Å) [cuboctahedron]", "Zn": "10 Au at 2.68 to 3.02 Å and 2 Zn at 3.01 Å [cuboctahedron]"}, "lowest_mixture_of_other_formulas": [{"formula": "Au5Zn3", "space_group": "Ibam", "share_of_atoms": 0.667, "formation_energy_eV_per_atom": -0.192, "structure_is_from": "the Materials Project"}, {"formula": "Au3Zn", "space_group": "Cmce", "share_of_atoms": 0.333, "formation_energy_eV_per_atom": -0.149, "structure_is_from": "the Materials Project"}], "energy_above_that_mixture_meV_per_atom": 11}, "structure": {"cell": {"a": 3.742, "b": 12.501, "c": 4.189}, "sites": [["Au", "4c", 0, 0.0751, 0.25], ["Au", "4c", 0, 0.7601, 0.25], ["Zn", "4c", 0, 0.4134, 0.25]], "relaxed_in": "r²SCAN", "before_relaxation": {"source": "a guess, made by putting other elements into another crystal's structure, and relaxing or resizing it with learned potentials", "space_group": "Cmcm", "cell": {"a": 3.8, "b": 12.569, "c": 4.134}, "sites": [["Au", "4c", 0, 0.0746, 0.25], ["Au", "4c", 0, 0.7561, 0.25], ["Zn", "4c", 0, 0.412, 0.25]]}}, "notes_on_the_results": {"notes": ["Another structure of this formula, one built by analogy with a form of MgAu₂, in space group Immm, lies 6 meV per atom below the crystal. That structure has a formation energy of −0.172 eV per atom and 16.3 Å³ per atom, and is listed with 3 atoms in its primitive cell. On its own mesh of k-points, that structure's gap is zero in r²SCAN.", "The relaxed crystal is itself among the listed phases, one built by analogy with a form of MgAu₂.", "No lower state came from starting with parallel spins."]}, "run_times": {"relaxation_and_ground_state": ["The learned potential PET-MAD, first guess at the structure, which DFT may not use (6 atoms): 11 s on 4 vCPUs (Intel Xeon).", "r²SCAN single point, 5 runs (6 atoms): from 10 s (120 k-points, spin-polarised) to 24 s (900 k-points) on 4 vCPUs (Intel Xeon), summing to 84 s.", "r²SCAN relaxation (6 atoms, 400 k-points, 5 steps): 23 s on 4 vCPUs (Intel Xeon).", "r²SCAN relaxation (6 atoms, 900 k-points, 5 steps): 13 s on 16 vCPUs (Intel Xeon).", "r²SCAN single point with band energies (6 atoms, 480 k-points, bands at 358 k-points): 17 s on 16 vCPUs (Intel Xeon).", "r²SCAN single point with density of states (6 atoms, 300 k-points, 2,400-point k-mesh for the density of states): 28 s on 4 vCPUs (Intel Xeon).", "r²SCAN+SOC single point with density of states (6 atoms, 300 k-points, 2,400-point k-mesh for the density of states): 32 s on 16 vCPUs (Intel Xeon).", "Together these used 26 vCPU-minutes."]}}